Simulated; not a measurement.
{"formula": "C24H18Cl2N2PdS2", "space_group": "P-1", "property": "refractive index and optical absorption", "method": {"name": "r²SCAN+rVV10 by independent particles, moved to HSE06's gap, without excitons, local fields, phonons or spin–orbit coupling", "program": "dft", "known_error": "In our tests on three crystals of molecules or rare-gas atoms the refractive index was 6 to 9% too high, partly because their relaxed cells are denser than the measured ones."}, "notes": ["The onsets rest on HSE06's gap, which is too narrow in such crystals, and leave out excitons, which lower a real edge and so take back much of that error, or reverse it. In our two tests, that gap lay 0.3 and 0.4 eV above the measured edge of absorption.", "Coordinates of k are in the reciprocal axes of the conventional cell."], "caution": "The crystal's structure or ground state is in some doubt; see the notes after the results.", "values": {"refractive_index_at_long_wavelengths": 2.05, "electronic_permittivity": 4.24, "refractive_index_at_589_nm": 2.82, "refractive_index_at_589_nm_by_polarisation": {"at 27° from a": 1.96, "at 20° from c": 2.26, "at 26° from b": 4.18}, "birefringence_at_long_wavelengths": 0.383, "birefringence_at_589_nm": 2.228, "abbe_number": null, "onset_of_direct_absorption_at_1_per_μm_eV": 2.01, "onset_above_band_gap_eV": 0.04, "onset_of_direct_absorption_at_10_per_μm_eV": 2.03, "direct_absorption_at_589_nm_per_μm": 23, "efficiency_of_an_ideal_solar_cell_0.5_μm_thick_by_direct_absorption_percent": 18.2}, "structure": {"cell": {"a": 7.416, "b": 8.875, "c": 8.757, "alpha": 70.45, "beta": 80.53, "gamma": 87.2}, "sites": [["N", "2i", 0.1652, 0.5934, 0.883], ["H", "2i", 0.1308, 0.4875, 0.8734], ["H", "2i", 0.0944, 0.5874, 0.6018], ["H", "2i", 0.1311, 0.8117, 0.3412], ["H", "2i", 0.2221, 0.3259, 0.1115], ["H", "2i", 0.2508, 0.0743, 0.3251], ["H", "2i", 0.3205, 0.1115, 0.5797], ["H", "2i", 0.3907, 0.2971, 0.3419], ["H", "2i", 0.4819, 0.8031, 0.1711], ["H", "2i", 0.4717, 0.4646, 0.6323], ["Pd", "1a", 0, 0, 0], ["C", "2i", 0.1441, 0.7027, 0.5957], ["C", "2i", 0.1672, 0.8289, 0.4492], ["C", "2i", 0.1849, 0.7215, 0.739], ["C", "2i", 0.2337, 0.9762, 0.4405], ["C", "2i", 0.2473, 0.8717, 0.7297], ["C", "2i", 0.2535, 0.5803, 0.0135], ["C", "2i", 0.2733, 0.9974, 0.5811], ["C", "2i", 0.2765, 0.4297, 0.128], ["C", "2i", 0.3249, 0.7144, 0.0342], ["C", "2i", 0.3711, 0.4148, 0.256], ["C", "2i", 0.4235, 0.698, 0.1608], ["C", "2i", 0.4476, 0.548, 0.2718], ["S", "2i", 0.2847, 0.9089, 0.9077], ["Cl", "2i", 0.1094, 0.2506, 0.8231]], "relaxed_in": "r²SCAN+rVV10", "starting_structure": "a measured one from the Crystallography Open Database"}, "ground_state": {"method": "r²SCAN+rVV10", "program": "dft", "energy_above_hull_meV_per_atom": 216, "magnetic_order": "none"}, "notes_on_the_results": {"notes": ["Every transition is moved up by 0.61 eV, which makes the least direct gap 2.01 eV, as in HSE06. The band gap in HSE06 is 1.97 eV, and without phonons nothing is absorbed between the two.", "The transition across r²SCAN+rVV10's least direct gap, at the zone-boundary point k = (0.5, 0.5, 0.5), is weak: its Kane energy 2|p|²/m is 0.45 eV, as a mean over polarisations. The first transition at that point whose mean Kane energy is 1 eV or more lies 1.95 eV higher. But absorption is strong just above that gap, so the transition across the least direct gap doesn't describe the edge.", "Some polarisation reaches 1 per μm at 2.01 eV, but from 2.64 to 2.90 eV none does, and only at 3.57 eV do they all. The first polarisation lies at 35° from b and the last at 35° from c, 49° apart. In between, the strongest absorption falls back to 0.00 per μm, at 2.78 eV.", "Up to 9 eV, the mean ε₂, smoothed by 0.1 eV, has 6 peaks, of which the lowest in energy and the most prominent are 5.4 at 2.1 eV, 2.9 at 4.0 eV, 3.9 at 5.0 eV and 3.8 at 5.4 eV.", "Light of 589 nm lies above the direct gap, so the index there is the real part of a complex one, which we haven't tested and which can change fast with the wavelength. The mean index doesn't rise from 656 nm to 486, where it is 2.50 and 1.58, so it has no Abbe number.", "The mean indices, the absorption, its onsets and the efficiency are from n and k averaged over the three principal polarisations, whose permittivities are the eigenvalues of the complex tensor. The electronic permittivity is the mean of those eigenvalues in the static limit, and so needn't be the mean index squared. At 589 nm the three polarisations have indices of 1.97, 2.27 and 4.23, and coefficients 4πk/λ of 0.50, 0.26 and 67 per μm. The principal polarisations aren't all linear here, so their indices differ from those of linear ones, which give the birefringence. The onsets that are given for single polarisations are for linear ones, which needn't be these. Where the polarisations differ much, a real film or powder can be far from their mean, depending on its grains' size and orientation.", "Sunlight (AM1.5G) offers 15.3 mA/cm² above the band gap of 1.97 eV, of which a film 500 nm thick on a mirror, with no reflection at its front, absorbs 11.9. With only the radiative loss of a perfect absorber with that gap, a film's efficiency would be 18.2%.", "Part of the solar current comes from photon energies at which a polarisation has a negative ε₁, and a flat face would reflect over 90% of its light. Leaving those k out would lower the efficiency from 18.2 to 16.3%.", "The remaining notes are on the crystal's structure and ground state.", "In our tests on crystals of molecules, so narrow a gap in r²SCAN+rVV10 was typically 25 to 40% narrower than HSE06's."]}, "run_times": {"this_property": ["HSE06 single point with band energies (49 atoms, 24 k-points, bands at 6 k-points): 31 s on 32 vCPUs (AMD EPYC).", "r²SCAN+rVV10 single point with independent-particle optics (49 atoms, 36 k-points, 214 bands, k·p interpolation between the k-points): 89 s on 16 vCPUs (Intel Xeon).", "r²SCAN+rVV10 single point with independent-particle optics (49 atoms, 36 k-points, 1 k-point for the optics, 65 empty bands): 19 s on 16 vCPUs (AMD EPYC).", "Together these used 45 vCPU-minutes."]}}